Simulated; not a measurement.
{"formula": "AgHg2AlTe4", "space_group": "I-42m", "property": "second-order optical susceptibility", "method": {"name": "r²SCAN perturbation theory to third order, for the electrons at low frequency with the ions held, on the structure from r²SCAN+rVV10", "program": "The DFT code, with our own scripts for the figures over directions", "known_error": "The error of these figures isn't known, since our tests against measurement counted no such run."}, "notes": ["The response has local fields but no excitons, and keeps r²SCAN's own gap, which is about 0.6 eV on its k-mesh, though a mesh can miss the band edges.", "A direction in square brackets is a lattice vector's.", "If spin–orbit coupling, which this response leaves out, makes the real gap narrower than r²SCAN's is without it, the electrons' response is probably larger, and if it closes or inverts the gap these values don't hold.", "The remaining notes are on the crystal's structure and ground state.", "The ground state's two gaps alone don't show whether spin–orbit coupling has inverted the bands.", "r²SCAN+rVV10 puts Cu's and Ag's filled d levels too high, so such a compound's gap is typically 0.6 to 1.1 eV too narrow, and can close.", "With spin–orbit coupling a gap in r²SCAN+rVV10 is usually too narrow, unless the bands are inverted, so it needn't be nearer the real one than the gap without."], "caution": "Some of these results are doubtful; see the notes after them.", "structure": {"cell": {"a": 6.433, "c": 12.531}, "sites": [["Ag", "2a", 0, 0, 0], ["Hg", "4d", 0, 0.5, 0.25], ["Al", "2b", 0, 0, 0.5], ["Te", "8i", 0.2401, 0.2401, 0.3834]], "relaxed_in": "r²SCAN+rVV10", "starting_structure": "a calculated one from the Alexandria database"}, "values": {"powder_d_pm_per_V": null, "largest_d_with_pump_and_harmonic_polarised_alike_pm_per_V": null}, "ground_state": {"method": "r²SCAN+rVV10", "program": "dft", "energy_above_hull_meV_per_atom": 2, "magnetic_order": "none"}, "notes_on_the_results": {"notes": ["This run failed a check, so its figures are only in these notes, as calculated, and aren't given as values. In r²SCAN+rVV10 the least direct gap is only 0.54 eV, which is too small for us to rely on a response of third order.", "d = χ⁽²⁾/2 in pm/V, with x, y and z along a, b and c: d₁₄ = −248, and symmetry gives the rest.", "Kurtz and Perry's root mean square over orientations, as for a powder, is 210 pm/V. With the pump and its harmonic polarised alike, d reaches 287 pm/V, along [221].", "The electrons' refractive index at low frequency is 3.243 for light polarised across c and 3.240 along it. Miller's ratio, the powder's d over the cube of the mean susceptibility of 9.51, is 0.244 pm/V. The run bounds its own numerical error at 0.01 pm/V in an entry of d."]}, "run_times": {"this_property": ["r²SCAN DFPT Raman tensors and χ⁽²⁾ with their ground state (8 atoms, 4×4×4 k-mesh, 7×7×7 k-mesh for the density and further k-points of its own for the field's response): 46 min on 16 vCPUs (AMD EPYC)."]}}